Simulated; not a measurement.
{"formula": "AgCuGa2Se4", "space_group": "I-4", "property": "point defect", "of": {"defect": "Cu vacancy"}, "method": {"name": "HSE06 supercell at one k-point, with the atoms held where r²SCAN left them after a search in PBEsol, and corrected for its size", "program": "VASP 6.6.1, with our DFT code for the band gap and the permittivities, and pydefect 0.10.1 for the correction"}, "notes": ["Charges from +1 to −1 were calculated, in a supercell of 48 atoms whose images lie 10.7 Å apart. There, at one mean-value k-point, away from Γ, VASP relaxed six defect structures with PBEsol, and then, with r²SCAN, the best at each charge that the defect held. A relaxation stops, often at its first step in the second functional, once it is predicted to gain under 4 meV more in the first or 8 meV in the second, and that gain is counted. One that runs out of steps may have up to 50 meV left. The size correction (after Kumagai and Oba) uses a static permittivity of 11.4 to 11.9 by axis.", "A shallow level's depth isn't the hybrid's own, since the model takes its mass and permittivity from the study in r²SCAN.", "The remaining notes are on the crystal's structure and ground state.", "r²SCAN puts Cu's and Ag's filled d levels too high, so such a compound's gap is typically 0.6 to 1.1 eV too narrow, and can close."], "caution": "Some of these results are doubtful; see the notes after them.", "values": {"host_band_gap_eV": 1.31, "stable_charges": [0, -1], "transition_levels": [{"charges": "0/-1", "above_valence_band_eV": 0.05, "below_conduction_band_eV": 1.26, "kind": "shallow acceptor"}]}, "structure": {"cell": {"a": 5.785, "c": 11.144}, "sites": [["Ag", "2a", 0, 0, 0], ["Cu", "2c", 0, 0.5, 0.25], ["Ga", "2b", 0, 0, 0.5], ["Ga", "2d", 0, 0.5, 0.75], ["Se", "8g", 0.2352, 0.2361, 0.3682]], "relaxed_in": "r²SCAN", "starting_structure": "a calculated one from the Materials Project"}, "ground_state": {"method": "r²SCAN", "program": "our DFT code", "energy_above_hull_meV_per_atom": 11, "magnetic_order": "none"}, "notes_on_the_results": {"notes": ["VASP then ran HSE06 on two of the defect's structures and on the perfect cell, with the atoms held. Those are the states that were stable in r²SCAN or might become so, and the hybrid hasn't tested any other charge. The valence-band top is the perfect cell's highest level, moved by r²SCAN's step from its k-point to the true top, and the gap of 1.3 eV is HSE06's by our DFT code.", "As the Fermi level rises through the gap, the defect's charge goes from 0 to −1. (0/−1) is shallow: no deeper state of its hole was found, and a hydrogen-like model with a calculated band mass of 0.49 free-electron masses binds it by roughly 0.05 eV. No positive state was found to be stable in the gap.", "Counting from the valence-band top, the study from r²SCAN's energies, in the same gap, has (0/−1) shallow, about 0.05 eV from the valence-band top by a hydrogen-like model.", "At a charge of −1, its 4 nearest Se (at first 2.43 Å away) move about 0.1 Å inwards.", "In HSE06 some of the charge is in a band at a charge of 0, so that state is left out.", "These further numbers aren't settled. A state at a charge of 0 isn't counted, since some of the charge is in a band. If it is counted, then by HSE06's own states, at 0 and −1, (0/−1) lies 0.02 eV above the valence-band top. The energy of so spread a hole depends on the cell. At its one k-point, the perfect crystal's highest filled level lies 0.21 eV below the valence-band top, and the hole gains up to 0.12 eV by exchange with itself."], "on_the_method": {"known_error": "This sort of defect wasn't checked systematically, but donors' levels deeper than 0.1 eV were 0.3 eV from measured ones on average, and anion vacancies' 0.5 eV."}}, "run_times": {"this_property": ["Our DFT code, r²SCAN single point (8 atoms, 4×4×4 k-mesh): 13 s on 4 vCPUs (Intel Xeon).", "Our DFT code, HSE06 single point with band energies (8 atoms, 75 k-points, bands at 1 k-point): 63 s on 16 vCPUs (Intel Xeon).", "Our DFT code, r²SCAN single point with band energies (8 atoms, 5×5×5 k-mesh, bands at 4 k-points): 13 s on 4 vCPUs (Intel Xeon).", "Our DFT code, r²SCAN DFPT Γ-point phonons, permittivity and Born charges with their ground state (8 atoms, 200 k-points, further k-points of its own for the field's response): 2.5 min on 16 vCPUs (AMD EPYC).", "pydefect, finite-size charge corrections, 6 runs: 1 to 2 s each on 4 vCPUs, summing to 11 s.", "Its runs, timed or not, include those on the perfect crystal, and the semilocal search for the defect's structures."]}}